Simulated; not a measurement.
{"fragment": "SiHCl2", "formula": "SiHCl2", "covered_by": "acac*, 5 in the cell, or 3.4 a nm²", "abbreviations": {"acac": "acetylacetonate, C5H7O2"}, "face": "CoSi₂(111)", "about": "Part of a network of reactions for the thermal atomic layer deposition of CoSi2 on itself. The slab was cut from the crystal at rev-vdW-DF2's lattice (a = 5.349 Å), and is 10.7 Å thick, with its lowest 50% of atoms held and Si outermost. In rev-vdW-DF2 it had the lowest surface energy of 18 endings of 9 low-index faces that aren't polar, each in its smallest cell, at chemical potentials midway between those of the film's equilibria with its two neighbouring solids. In rev-vdW-DF2's tests of this slab with Cl, CO and an adatom, a finer k-mesh than the energies' moved an energy of adsorption by up to 0.02 eV (1.6%), a wider cell (where the site was the same) by 0.01 eV (1.2%), and more held layers by 0.09 eV (7.5%), where the percentages are of those energies' mean size.", "method": "Plane-wave PAW DFT in our DFT code. rev-vdW-DF2 made the structures and vibrations, from starts that learned potentials proposed, and r²SCAN+rVV10, optB88-vdW and RPBE are single points on those structures. optB88-vdW is close kin to rev-vdW-DF2, so their agreement shows little. RPBE has no dispersion, so it binds large fragments too weakly, to the slab and to each other. A star marks what is adsorbed. Energies are electronic, with no zero-point energy unless they say so. PET-MAD ran with D3 dispersion. The slab is Co48Si96, with its lowest 72 atoms held, in a cell of 1.49 nm² by 30 Å, with a dipole correction. Its k-mesh is 2×2 shifted for structures and 3×3 shifted for energies, which are extrapolated from a Gaussian smearing of 0.2 eV. Each energy had a search for lower electronic states. rev-vdW-DF2's also tested for a magnet, and the other methods have spin only where it found one. In a bond or a structure the slab's atoms are marked (s) and the layer's (l), and z is from the slab's highest atom under the layer alone. Atoms count as bonded within 1.22 times the sum of their covalent radii plus 0.1 Å, and hollows of different stacking aren't told apart. Wavenumbers are with the slab held still, so by the reduced mass the stretch of a bond to one of its atoms is too low, by up to about half where that atom is much the lighter. The layer is held still too, so the stretch of a heavy atom's bond to one of its light atoms can be several times too low. The layer's copies are spectators, and whatever the equation names is added to them. Every structure has that same count, which stay whole on the slab but are arranged anew, and its energy is taken against the layer alone, as its own search arranged it, which needn't be the lowest way. What is added can squeeze the spectators into the rest of a small cell, which can cost more than on a wide face at this coverage. Only a metal atom that is added, bare or in a complex, may bond to spectators, and not if one of its ligands is their like. Any other bond to one counts as another species, and so as another step. Whether such a layer would form, or last at a process's temperature, isn't tested here.", "the_layer_alone_in_rev-vdW-DF2": {"copies_by_their_bonds": {"O to 1 Si (×2)": 5}}, "known_errors": ["Against 9 binding energies of H, O and small molecules on Ru, Rh and Ir, derived from measurements, the mean absolute error was 0.33 eV (29% of the mean size) in rev-vdW-DF2, 0.49 (43%) in r²SCAN+rVV10, 0.33 (29%) in optB88-vdW and 0.29 (25%) in RPBE. In rev-vdW-DF2, all of them were too strong. RPBE's error is mostly that of NH₃ and two alkanes, which it binds too weakly or not at all. In rev-vdW-DF2, 7 differences between them of over 0.2 eV (0.61 on average) were 25% off, and 100% had the right sign. So rev-vdW-DF2 missed our pass mark (0.2 eV and 25%, with differences under 50% off and 85% right in sign). Trends between faces are barely tested. No measured case had a halogen, a precursor or a large ligand, or was on Mo or a compound.", "That check is of clean faces. Among spectators only two values were checked, water's binding among O on Ru and CO's barrier to burning among O on Rh (with 0.44 of a layer, against the measured 0.5), and the mean absolute error was 0.18 eV (20% of the mean size) in rev-vdW-DF2, 0.33 (37%) in r²SCAN+rVV10, 0.18 (21%) in optB88-vdW and 0.27 (30%) in RPBE. These are too few for a pass.", "A lower arrangement may exist. A fragment that is no step's reactant has seldom had such a start.", "Of 161 random states and tops on covered faces, a search twice as long from another seed found one lower by over 0.1 eV for 29 (18%), by 1.12 eV at most, and only a higher one for 25. It found one for 1 of the 2 that had none.", "In 14 random cases with no spin in the narrower cells, VASP's r²SCAN+rVV10 gave the saddles' heights over their two ends within 0.008 eV of this program's on average (1.0% of their mean size), and 0.04 eV at worst."], "search": "The learned potential PET-MAD relaxed 68 starts, and then 32 changes to the lowest. Some were set aside, as it bonded to a spectator (5 starts); two spectators came within bonding distance (4 starts); it broke up (3 starts); a spectator broke up (1 start). Another learned potential relaxed the lowest again. DFT relaxed 4 of the proposed structures.", "reaction": "2 HCl(g) + SiH4(g) → SiHCl2* + 2.5 H2(g)", "its_energy_eV": {"covered": {"r²SCAN+rVV10": -2.97, "optB88-vdW": -1.46, "RPBE": 0.09, "signs": "differ, but only by RPBE's"}, "clean": {"rev-vdW-DF2": -2.63, "r²SCAN+rVV10": -2.8, "optB88-vdW": -2.65, "RPBE": -1.74}}, "rise_from_the_clean_face_eV": {"rev-vdW-DF2": 0.85, "r²SCAN+rVV10": -0.17, "optB88-vdW": 1.19, "RPBE": 1.82, "range": "1.99 eV, 198% of their mean size (1.36 eV without RPBE)", "signs": "differ"}, "in_rev-vdW-DF2": {"bonded": "Si to 1 Si", "bonded_on_the_clean_face": "Si to 1 Co and 2 Si", "bonds_to_the_slab_Å": {"Si2–Si(s)": [2.33]}, "own_bonds_Å": {"Cl1–Si2": 2.13, "Si2–H3": 1.46, "Si2–Cl4": 2.15}, "bader_charge_e": -0.54, "bader_charges_e": {"Cl1": -0.75, "Si2": 1.61, "H3": -0.65, "Cl4": -0.75}, "work_function_eV": {"the_layer_alone": 2.62, "with_it": 2.7}, "wavenumbers_cm-1": "61 86 91 100 123 193 279 426 452 714 734 2369", "to_the_nearest_spectators_Å": ["H3–C(l) 2.08", "Cl4–H(l) 2.54", "Cl4–H(l) 2.58"], "structure_Å": "Cl1 0.00 0.00 2.69; Si2 1.94 -0.55 2.02; H3 2.67 0.67 2.35; Cl4 2.64 -1.75 3.66; Si(s) 2.35 -1.11 -0.20; C(l) 3.11 2.70 2.53; H(l) 3.35 -4.16 4.02; H(l) 0.29 -2.76 4.02"}, "notes": ["Some of the clean face's values are from a cell of another width."], "notes_on_the_results": {"doubts": ["SiHCl2*, with the layer, moves an atom of the slab by about 0.96 Å, so it doesn't simply lie on the face as that was cut."]}, "run_times": ["a search for a fragment's layers with the learned potential PET-MAD (270 atoms): 12,859 s on 16 vCPUs (AMD EPYC).", "anneals by molecular dynamics, and relaxations with a learned potential, and not DFT (214 atoms): 112 s on one shared H100.", "relaxations with a learned potential, and not DFT, 2 runs (214 to 218 atoms): 3 to 5 s each on one shared H100.", "rev-vdW-DF2 relaxation of a slab in our DFT code, 9 runs (214 to 218 atoms): 361 to 832 s each on 16 vCPUs (AMD EPYC, Intel Xeon).", "rev-vdW-DF2 single point on a slab in our DFT code, with a search for lower electronic states, 3 runs (214 to 218 atoms): 415 to 1,010 s each on 32 vCPUs (AMD EPYC, Intel Xeon).", "a search for a fragment's poses with the learned potential PET-MAD (148 atoms): 962 s on 16 vCPUs (AMD EPYC).", "a search for a fragment's poses among spectators with the learned potential PET-MAD (218 atoms): 3,380 s on 16 vCPUs (Intel Xeon).", "r²SCAN+rVV10 single point on a slab in our DFT code, with a search for lower electronic states, 2 runs (214 to 218 atoms): 320 to 353 s each on 32 vCPUs (AMD EPYC, Intel Xeon).", "optB88-vdW single point on a slab in our DFT code, with a search for lower electronic states, 2 runs (214 to 218 atoms): 65 to 78 s each on 32 vCPUs (AMD EPYC).", "RPBE single point on a slab in our DFT code, with a search for lower electronic states, 2 runs (214 to 218 atoms): 63 to 100 s each on 32 vCPUs (AMD EPYC, Intel Xeon).", "rev-vdW-DF2 single point on a slab in our DFT code, with a search for lower electronic states (214 atoms): 122 s on 16 vCPUs (Intel Xeon).", "rev-vdW-DF2 force constants of an adsorbate by finite differences in our DFT code (218 atoms): 3,163 s on 16 vCPUs (Intel Xeon)."]}